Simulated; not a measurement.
{"film": "amorphous In–Ga oxide (In:Ga = 1:5)", "defect": "an oxygen vacancy", "series": "Oxygen vacancies in amorphous In–Ga oxide (In:Ga = 1:5), from site to site", "method": "Plane-wave PAW DFT in our DFT code, at the one k-point (¼, ¼, ¼) and at the film's own fixed lattice. r²SCAN found the structures, with the middle of a smooth cutoff at 330 eV in the searches and then at 540 eV. HSE06, DD-PBE0 and HISS are single points at those structures, at 510 eV. DD-PBE0 has 1/ε∞ = 0.298 of exact exchange, by the film's calculated ε∞, and HISS is a double range-separated hybrid. An even number of electrons was relaxed without spin, and then tested for a lower magnetic state in r²SCAN, but in the hybrids only at saddles with a narrow gap. \"HSE06, relaxed\" is no single point, but has each structure converged again in HSE06. At each charge DFT relaxed starting structures about the site, and for a full shell that stayed there a learned potential proposed more. The lowest form at the site was taken, which needn't be the lowest in the cell. Where hops were searched, it then settled, step by step, into any lower minimum that it reaches with its electrons kept, either over less than 0.2 eV or, if that minimum is no hop away, by a way no higher than its lowest hop. Values are for the settled form unless they say otherwise. A vacancy lies at that O site of the perfect film which is left over when all O are matched to those by the least movement, so it can move while trapped electrons stay on some of the same metals. An ionised one often settles at another site, and its main level then includes that move. Annealing, which wasn't done, would let an ionised one find lower sites and the glass close up further about it, and so raise its levels. A formation energy has the Fermi level at the conduction edge, counts O from ½O₂ and H from ½H₂ at rest, and has Kumagai and Oba's correction for a charge's images. A level (q/q′) is the Fermi level at which those charges tie. Levels are counted from the same method's conduction edge in the perfect cell, with its atoms at rest, so a negative one is in the gap and a positive one in the band. That edge is at Γ, from a 2×2×2 mesh. Electrons that spread over more than a quarter of the atoms are the band's, and give no value. Atoms' shares and charges, lengths and harmonic wavenumbers are r²SCAN's. A free energy adds the ideal gas and three modes for each atom that comes or goes, and no other change in the film's vibrations or edges. To see whether the glass itself had relaxed, each full shell's form was undone, with any missing O put back in the best of up to 25 holes. A form one hop away wasn't, and may include such a gain. It's the end of one of the lowest few hops, and others may end lower. In, Ga and Zn count as bonded to O within 2.65, 2.35 and 2.5 Å, and to H within 2.45, 2.2 and 2.25. A bond to O is broken or made if it passes that by 0.15 Å on both sides. Coordinates are in Å from the O, the vacant site, the H or the middle of two H.", "film's_making": "The film is modelled by 8 cubic, periodic and stoichiometric cells of 180 atoms, with no surface and no hydrogen of their own. A learned potential cooled each from a melt, at 10 K/ps from 1,900 to 700 K, at no pressure. r²SCAN relaxed the cells to zero pressure, though a cube keeps a shear stress of about 1 GPa, and aged them: it put a vacancy (neutral, and +2) or a proton at each O, or a hydride beside each metal atom, relaxed, undid that and relaxed again, and kept any form that was over 0.04 eV lower with no O–O or metal–metal bond. A wider search can still find lower ones. A sputtered or ALD film isn't made so, and its structure may differ.", "known_errors": "At 34 sites r²SCAN's search was repeated with twice the effort and another seed. Of their 60 forms, 49 kept their energy within 0.05 eV. Seven came out lower, by up to 0.4 eV (about 30% of r²SCAN's gap), and four higher, by up to 0.75. Forms in five compositions were relaxed again in cells eight times as large, in r²SCAN at the lower cutoff and with no new search. Some bare vacancies then gave their electrons to the band, and fell by 0.4 to 1.5 eV (30% of r²SCAN's gap or more), so the small cell can hold forms that a film wouldn't. They were all three neutral ones whose filled level lay within 0.3 eV of the conduction edge, three of 13 from there to 0.7, and seven of nine at +1 within 0.6, but none of 13 deeper forms. With electrons kept at the defect, 39 levels moved by 0.05 eV (root mean square; 4% of that gap), and 81 formation energies by 0.06, but 20 others, in which more than five atoms move over 0.5 Å, by 0.18 (15%). At the same structures, 16 r²SCAN levels differed in VASP by 0.04 eV, and 40 formation energies by 0.07 (root mean squares; 3 and 5% of the gap). From each method's conduction edge, 29 levels lay on average 0.57 eV higher in r²SCAN than in the RPA with G₀W₀'s edge, and 0.40 higher in HSE06 (19 and 14% of G₀W₀'s gap). DD-PBE0's and HISS's differed from the RPA's by 2 and 5% of it (root mean squares), though their gaps are 17% wider. Where the ionised vacancy barely stays at its site, how far it settles depends on the search. ", "lab_check": "We found no measured thermodynamic level or formation energy of this defect in an amorphous film, so those and their trends with composition are unchecked. In crystalline ZnO, each method makes the vacancy deep, with no stable +1 charge, as is observed. Its filled level's depth there was 32% (1.0 eV) less than its absorption peak's energy in HSE06, which misses our bar of 0.8 eV, and 9 to 11% less in DD-PBE0 and HISS. With no bar set, 53 neutral vacancies' filled levels in amorphous InGaZnO₄ were compared with the mean optical depths of states in two sorts of transistor, which were put down to vacancies only by comparison with DFT. On average HSE06's were 17 and 31% too shallow, DD-PBE0's 36 and 13% too deep, and HISS's within 15%. HSE06's gap of amorphous InGaZnO₄ is 21% under measured ones, and DD-PBE0's and HISS's are 8 to 9% over.", "cell": {"atoms": "In12 Ga60 O108", "side_Å": 12.94, "film's_density_g/cm³": 5.5}, "site": "cell 7, site 123 (In2Ga2), an O that was chosen at random, apart from its cell's others", "that_O_in_the_perfect_film": {"its_metals_(and_how_many_O_each_has)": "Ga at 1.87 Å (5 O), Ga at 2.06 Å (5 O), In at 2.19 Å (5 O), In at 2.43 Å (6 O)", "Bader_charge_e": -1.31, "electron's_potential_energy_over_the_mean_at_O_eV": 0.02, "atoms_within_3.5_Å_xyz": "O 0.00 0.00 0.00; Ga -0.30 1.75 0.61; Ga 1.71 0.64 -0.94; In -1.49 -1.20 -1.06; In 1.33 -1.13 1.68; O 1.64 1.96 0.48; O 2.57 -0.88 -0.12; O -0.64 -0.93 2.51; O 0.61 1.00 -2.52; O 0.14 -1.96 -2.19; O -2.14 2.01 0.77; O -2.33 0.51 -1.95; O -0.51 2.93 -0.97; Ga -1.10 1.80 -2.37; O -0.06 1.94 2.54; O -1.47 -2.82 0.42; Ga -2.06 -1.99 1.97; O 1.36 -3.12 0.73"}, "cell's_gap_eV": {"r²SCAN": 2.04, "HSE06": 3.14, "DD-PBE0": 4.32, "HISS": 4.13, "HSE06, relaxed": 3.17}, "calculated_static_permittivity_in_the_correction": 11.8, "charges": [{"charge": "+2", "starting_structures": "30, of which 1 went to another place or bonding", "film's_change": {"furthest_move": "O by 1.10 Å", "move_over_0.5_Å": "6 O and 3 Ga", "bonds_broken": "1 In–O and 6 Ga–O", "bonds_made": "5 Ga–O"}, "atoms_within_3.5_Å_xyz": "Ga -0.35 1.04 1.25; O -0.30 -0.77 1.51; O 1.39 1.54 0.78; Ga 1.91 0.75 -0.85; O 0.51 0.92 -2.08; In -1.83 -1.35 -1.05; O -1.83 1.66 0.49; O 2.43 -0.92 -0.15; O -0.04 -1.99 -1.97; In 1.79 -1.24 1.88; Ga -1.23 1.88 -2.14; O -2.36 0.45 -2.08; Ga -2.00 -1.65 1.91; O -1.63 -2.93 0.51; O -3.22 -0.91 0.65; O -0.66 3.22 -1.04", "formation_energy_eV": {"r²SCAN": 3.53, "HSE06": 3.82, "DD-PBE0": 4.9, "HISS": 4.91, "HSE06, relaxed": 3.88}, "of_which_the_images'_correction_in_r²SCAN_eV": 0.38}, {"charge": "+1", "starting_structures": "5, of which 5 gave electrons to the conduction band", "no_form": "r²SCAN found none here, and the hybrids weren't tried."}, {"charge": "0", "starting_structures": "37, of which 9 gave electrons to the conduction band", "trapped_electrons": {"of_the_highest_filled_level": "Ga with 3 O has 24% (and gains 0.78 e), In with 4 O has 15% (and gains 0.43 e)", "closest_of_those_metals": "Ga–In at 2.62 Å, against 3.59 in the perfect film"}, "film's_change": {"furthest_move": "Ga by 1.23 Å", "move_over_0.5_Å": "1 Ga and 2 O", "bonds_broken": "2 Ga–O", "bonds_made": "3 Ga–O"}, "atoms_within_3.5_Å_xyz": "Ga -0.62 0.56 0.62; O 1.15 1.37 0.73; Ga 1.81 0.74 -0.92; In -1.52 -1.18 -1.12; O -0.59 -0.61 2.22; O 2.39 -0.89 -0.15; O 0.57 0.98 -2.32; In 1.66 -1.16 1.89; O -1.99 1.78 0.90; O 0.14 -1.98 -2.15; Ga -1.17 1.90 -2.24; O -2.37 0.55 -2.12; O -1.58 -2.88 0.46; O -0.64 3.12 -0.95; Ga -2.00 -1.90 1.96; O 1.34 -3.09 0.80", "trapped_electrons'_Kohn–Sham_level_eV": {"r²SCAN": -1.12, "HSE06": -1.8, "DD-PBE0": -2.85, "HISS": -2.43, "HSE06, relaxed": -1.82}, "formation_energy_eV": {"r²SCAN": 3.76, "HSE06": 3.57, "DD-PBE0": 3.68, "HISS": 4.02, "HSE06, relaxed": 3.57}}], "level_(+2/0)_from_the_conduction_edge_eV": {"r²SCAN": 0.12, "HSE06": -0.12, "DD-PBE0": -0.61, "HISS": -0.45, "HSE06, relaxed": -0.16}, "stable_charge_at_the_conduction_edge,_before_any_hop": {"r²SCAN": "+2", "HSE06": "0", "DD-PBE0": "0", "HISS": "0", "HSE06, relaxed": "0"}, "those_methods_agree_on_it": false, "notes": ["At charge +2, the film doesn't go back once the defect is undone, but in r²SCAN stays 0.51 eV over where it began."], "note_on_the_runs": "A run of rough relaxations has up to four, with the time of all and the steps of the longest.", "run_times": ["rough r²SCAN relaxations of a search, in our DFT code, 44 runs (179 to 180 atoms): 125 to 1,754 s each on 4 vCPUs (AMD EPYC, Intel Xeon).", "relaxations with a learned potential, and not DFT, 2 runs (179 atoms): 5 s each on one shared H100.", "r²SCAN relaxation and single point, in our DFT code, 3 runs (179 to 180 atoms): 167 to 372 s each on 8 vCPUs (AMD EPYC).", "single points in HSE06, DD-PBE0, HISS, with the search for lower states, in our DFT code, 2 runs (179 atoms): 44 to 76 s each on one H100.", "HSE06 relaxation and single point, in our DFT code, 2 runs (179 atoms): 23 to 24 s each on one H100.", "the molecule O₂ in each method, in our DFT code (2 atoms): 52 s on one H200.", "r²SCAN force constants by finite differences, in our DFT code (180 atoms): 398 s on 8 vCPUs (AMD EPYC).", "rough r²SCAN relaxations of a search, in our DFT code (180 atoms): 9 s on one H200.", "r²SCAN relaxation and single point, in our DFT code (180 atoms): 15 s on one H200.", "single points in HSE06, DD-PBE0, HISS, with the search for lower states, in our DFT code (180 atoms): 36 s on one H200.", "HSE06 relaxation and single point, in our DFT code (180 atoms): 20 s on one H200.", "single points in r²SCAN, HSE06, DD-PBE0, HISS, with the search for lower states, in our DFT code (180 atoms): 120 s on one H200.", "single points in HSE06, with the search for lower states, in our DFT code (180 atoms): 35 s on one H200."]}